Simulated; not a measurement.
{"formula": "Cu3PSe4", "space_group": "Pmn2_1", "property": "large polarons", "method": {"name": "r²SCAN, by Fröhlich's model and Feynman's solution of it, from the band masses, the Born charges and the vibrations at Γ", "program": "dft", "known_error": "In our tests on six simple semiconductors and halides, the electrons' coupling lay within 20% of the value that follows from measurements in five (listed by Devreese, arXiv:cond-mat/0004497) and was half of it in CuCl (whose measured phonon we took from memory), and holes, edges of d or f bands and compounds of Pb, Bi or Po weren't tested."}, "notes": ["Spin–orbit coupling is left out. Where an edge is made of the levels of Se, other than s levels, it can change that carrier's mass severalfold, and the other values change with the mass.", "Masses are in electron masses, at the polar phonons' energy from each band edge, and α is the Fröhlich coupling. The model leaves out short-range forces, which can trap a carrier whatever its α.", "Here k is in the reciprocal vectors of the cell that is given.", "The remaining notes are on the crystal's structure and ground state.", "r²SCAN puts Cu's and Ag's filled d levels too high, so such a compound's gap is typically 0.6 to 1.1 eV too narrow, and can close."], "caution": "Some of these results are doubtful; see the notes after them.", "structure": {"cell": {"a": 7.675, "b": 6.668, "c": 6.377}, "sites": [["Cu", "2a", 0, 0.1539, 0], ["Cu", "4b", 0.2465, 0.3242, 0.4897], ["P", "2a", 0, 0.8275, 0.4989], ["Se", "2a", 0, 0.1453, 0.623], ["Se", "2a", 0, 0.8214, 0.1423], ["Se", "4b", 0.2427, 0.6639, 0.6168]], "relaxed_in": "r²SCAN", "starting_structure": "a measured one from the Crystallography Open Database"}, "values": {"electron_frohlich_coupling": 0.052, "electron_polaron_binding_meV": 1.3, "electron_polaron_mass_m_e": 0.093, "hole_frohlich_coupling": 0.118, "hole_polaron_binding_meV": 3.1, "hole_polaron_mass_m_e": 0.45, "mean_longitudinal_polar_phonon_meV": 25}, "ground_state": {"method": "r²SCAN", "program": "dft", "energy_above_hull_meV_per_atom": 0, "magnetic_order": "none"}, "notes_on_the_results": {"notes": ["ε∞ is 12.51 and ε₀ is 13.8, and 1/ε∞ − 1/ε₀, as a mean over directions, is 0.00733. The longitudinal polar modes that screen most lie between 12 and 45 meV. One mean stands for them only roughly.", "Electrons, at Γ: the conductivity mass is 0.092, and α uses ⟨√m⟩² = 0.087. Summed over the polar modes, α is 0.05, and with a mean phonon of 25 meV the length √(ħ/2mω) is 41.8 Å. The polaron is bound by 1.3 meV, and its mass is 0.093. Another valley at a point near k = (0, 0, 0.38), 0.12 eV further from the gap, is left out.", "Holes, at Γ: the conductivity mass is 0.44, and α uses ⟨√m⟩² = 0.52. Summed over the polar modes, α is 0.12, and with a mean phonon of 26 meV the length √(ħ/2mω) is 16.7 Å. The polaron is bound by 3.1 meV, and its mass is 0.45. With the band's anisotropy, the coupling adds to the polaron's mass, to first order, as α = 0.20 would in a round band. By direction and band, the masses run from about 0.078 to 1.4 or more, so one mass stands for them only roughly. Another valley at the zone-boundary point k = (0, 0.5, 0), 0.10 eV further from the gap, is left out.", "Each band within 0.12 eV of an edge is calculated out to 0.4 Å⁻¹ from it, and interpolated smoothly between the calculated directions. The conductivity mass is from the carriers' mean squared speed in those bands, by Boltzmann's weights. Their kT is set to two fifths of the phonons' energy, so that a parabolic band's current would be carried at that energy.", "For the coupling and the range of masses, a band is taken as a parabola in each direction, which understates α and the polaron's mass where it flattens further out. Where it doesn't reach the phonons' energy, the parabola is fitted where it comes nearest to that, and is rough. In the coupling, a split-off band counts by its Boltzmann factor at 300 K, or is left out if it's over 0.04 eV away and flat in some direction. A polaron's mass is the conductivity mass times the factor that Feynman's whole solution gives for the ellipsoid that best fits its band.", "With so narrow a calculated gap, ε∞ and a light band's mass can be far off, and the polarons' values with them."]}, "run_times": {"this_property": ["r²SCAN DFPT Γ-point phonons, permittivity and Born charges with their ground state (16 atoms, 120 k-points, further k-points of its own for the field's response): 7.2 min on 16 vCPUs (AMD EPYC).", "r²SCAN single point with band energies (16 atoms, 72 k-points, bands at 56 k-points): 29 s on 16 vCPUs (AMD EPYC).", "r²SCAN single point with band energies, 6 runs (16 atoms, 72 k-points): from 30 s (bands at 4 k-points) to 36 s (bands at 7 k-points) on 4 vCPUs (AMD EPYC), summing to 3.4 min.", "Together these used 2.3 vCPU-hours."]}}